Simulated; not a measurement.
{"series": "Scattering at B2-RuSi(110), with one point defect in a cell", "what_changes": "the defect", "about": "These values are gathered from the members' own records, and the series may have further members that aren't given here. A pair of members is compared in the methods that have both. The methods disagree on it if two put it in opposite orders, each by more than any stated margin, and it's otherwise too close to tell if one is within that margin. Signs are counted likewise. A percentage is null where the mean size is within the margin. Agreement between methods doesn't show that they're right.", "quantities": [{"quantity": "drift_lost", "methods_and_checks": ["Plane-wave PAW DFT in the DFT code gave the probabilities with which the face reflects each Bloch state at the Fermi level of a half-infinite crystal into each other one. Boltzmann's equation then gave what that costs a current along the face, with the crystal's own band velocities and one mean free path for all states. Nothing is fitted. Structures were relaxed in r²SCAN (with rVV10 under a sheet), in cells about 1 nm wide, but for steps and ordered layers. A learned potential first relaxed any defects and roughness, and annealed or melted any cover that was laid at random, which may have ordered. All methods share those structures. Faces and their endings were chosen by their geometry, and not by their energies. drift_lost is 0 for a face that keeps every electron's velocity along it, and 1 for a diffuse one, and it passes 1 where electrons are turned back. One minus it is the specularity that gives a thick film the same resistivity under Fuchs' boundary condition on this crystal's own Fermi surface. That isn't the one that the free-electron formula would fit, nor the share that keeps its wavevector. The added resistivity times the thickness is for one such face on a film that is much thicker than the mean free path, and doesn't depend on that path. Both are means over the current's directions in the face, unless one is named. A point defect's cross-section is the rise in drift_lost over the flat bare face's, times the area for each defect. The atoms are frozen. Left out are roughness on scales beyond the cell, any conduction by surface states or by a covering layer itself, collisions while an electron lingers at the face, and a thin film's own quantised bands. This method missed its lab check. The main method differed from 14 measured rises in resistivity of thin single-crystal films, of 6 elemental metals, by a factor of 1.8 on average (all too low), with a guessed roughness or cover and the other face diffuse. In the one magnet it was over fourfold too low. It differed from 12 measured effects of covering or roughening a face by a factor of 2.0 on average, and on differences between one metal's covers did hardly better than predicting none. Nearly all of those measurements are from one laboratory. No compound has a firm check. Earlier calculations of scattering at faces missed too. For adsorbates in eight small cells, a cutoff of 570 eV, a thicker slab and a denser self-consistent mesh each moved drift_lost by at most 1.5%, four times the summed k-points by at most 3% (but one bare face's by 7%), and a deeper and finer relaxation by at most 6%. Cells 1.5 times as wide moved it by at most 3% for four rough faces and by +13% for an oxidised one, and raised four lone adsorbates' cross-sections by 0 to 23%. A smearing of 0.2 eV can itself change a face's reflections. Quantum wave packets, in tight-binding models fitted to DFT, were run on wide unrelaxed films 4 to 10 nm thick, with a lifetime of 15 fs. Their rise over the bulk's resistivity was the following multiple of this model's for the same finite film: 1.07 to 1.4 for rough Cu(111) and Cu(100), 1.4 to 1.6 for rough Rh(111), 1.6 to 2.4 for rough Mo(100), 0.8 to 0.9 for flat Cu(111), 1.2 to 1.3 for flat Rh(111), and 1.6 to 1.9 for flat Mo(100). On flat Cu(100) they gave a rise of 2 to 4%, where this model gives under 0.5%."], "members": [{"member": "flat and bare", "r²SCAN": 0.277, "PBEsol": 0.257, "LAK": 0.292}, {"member": "one adsorbed C in the cell", "note": "It has one in each 96 Å². Its own record has a doubt.", "r²SCAN": 0.314, "PBEsol": 0.321, "LAK": 0.312}, {"member": "one adsorbed Cl in the cell", "note": "It has one in each 96 Å². Its own record has a doubt.", "r²SCAN": 0.31, "PBEsol": 0.304, "LAK": 0.32}, {"member": "one adsorbed F in the cell", "note": "It has one in each 96 Å². Its own record has a doubt.", "r²SCAN": 0.357, "PBEsol": 0.331, "LAK": 0.358}, {"member": "one adsorbed H in the cell", "note": "It has one in each 96 Å². Its own record has a doubt.", "r²SCAN": 0.296, "PBEsol": 0.284, "LAK": 0.304}, {"member": "one adsorbed N in the cell", "note": "It has one in each 96 Å². Its own record has a doubt.", "r²SCAN": 0.449, "PBEsol": 0.455, "LAK": 0.441}, {"member": "one adsorbed O in the cell", "note": "It has one in each 96 Å². Its own record has a doubt.", "r²SCAN": 0.372, "PBEsol": 0.358, "LAK": 0.371}], "agreement": {"margin": 0.02, "all methods": {"on_each_member's_sign": {"agree": 7, "disagree": 0}, "on_each_pair's_order": {"agree": 14, "disagree": 0, "too_close_to_tell": 7}}, "PBEsol against r²SCAN": {"on_each_member's_sign": {"agree": 7, "disagree": 0}, "on_each_pair's_order": {"agree": 15, "disagree": 0, "too_close_to_tell": 6}, "mean_difference": -0.00929, "mean_absolute_difference_as_percent_of_the_mean_size": 3.8, "mean_absolute_difference_in_changes_between_members_as_percent_of_their_mean_size": 22.2}, "LAK against r²SCAN": {"on_each_member's_sign": {"agree": 7, "disagree": 0}, "on_each_pair's_order": {"agree": 15, "disagree": 0, "too_close_to_tell": 6}, "mean_difference": 0.00329, "mean_absolute_difference_as_percent_of_the_mean_size": 1.9, "mean_absolute_difference_in_changes_between_members_as_percent_of_their_mean_size": 14.3}}}]}